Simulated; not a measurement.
{"formula": "As", "space_group": "R-3m", "property": "relaxed structure and ground state", "method": {"name": "RPBE", "program": "dft", "in_general": "The crystal is relaxed with density functional theory in a plane-wave PAW code, using RPBE, a GGA functional, with spin. DFT starts from a learned potential's guess (PET-MAD or PET-OMat) where that lies near the starting structure, and from the starting structure too where the guess goes far. A few collinear magnetic orders are tried wherever a moment survives, and the relaxation keeps the starting symmetry unless such an order lowers it. All this is at 0 K, for perfectly ordered crystals, without zero-point energy, spin–orbit coupling, a Hubbard U or long-range dispersion forces."}, "notes": ["Formation energy: 0.000 eV per atom, from grey As (space group R-3m)."], "caution": "Some of these results are doubtful; see the notes after them.", "structure": {"cell": {"a": 3.647, "c": 21.564}, "sites": [["As", "6c", 0, 0, 0.1989]], "relaxed_in": "RPBE", "starting_structure": "a measured one from the Crystallography Open Database", "before_relaxation": {"space_group": "R-3m", "cell": {"a": 3.76, "c": 10.547}, "sites": [["As", "6c", 0, 0, 0.2271]]}}, "values": {"volume_Å3_per_atom": 41.39, "density_g_per_cm3": 3.01, "formation_energy_eV_per_atom": 0.0, "band_gap_eV": 1.67, "least_direct_gap_eV": 1.82, "magnetic_order": "none"}, "measured": ["The calculation began from the structure of COD 9009652 (Schiferl and Barrett, Journal of Applied Crystallography, 1969, doi:10.1107/S0021889869006443)."], "notes_on_the_results": {"notes": ["Relaxed As: space group R-3m, 2 atoms in the primitive cell, 41.39 Å³ per atom, 3.01 g/cm³", "Neighbours: As has 3 As at 2.52 Å.", "The strongest bonds, judged by their lengths, form layers, and the shortest contact between those is As–As at 6.17 Å.", "DFT ends in this structure both from the starting structure and from a learned potential's guess.", "Magnetism: no moments survive from a start with parallel spins.", "Band gap (RPBE): 1.67 eV, indirect, from the zone-boundary point k = (0, 0, 1.5) to a point near k = (0.31, 0, 0.29). The least direct gap is 1.82 eV, at the zone-boundary point k = (0, 0, 1.5). Here k is in the reciprocal axes of the conventional cell."], "on_the_method": {"caveats": ["Its layers, chains or molecules are all but unbound in this functional, so its volume probably depends on where the relaxation stopped."]}}, "run_times": {"this_calculation": ["RPBE single point, 2 runs (2 atoms, spin-polarised): 2 s (196 k-points) and 3 s (6×6×6 k-mesh) on 4 vCPUs.", "RPBE relaxation, 5 runs (2 atoms): from 4 s (128 k-points, 8 steps) to 2.6 min (2,048 k-points, 26 steps) on 4 vCPUs, summing to 4.1 min.", "RPBE single point with band energies, 3 runs (2 atoms, 128 k-points): from 1 s (bands at 12 k-points) to 2 s (bands at 42 k-points) on 4 vCPUs, summing to 5 s.", "Together these used 17 vCPU-minutes."]}}